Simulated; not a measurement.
{"formula": "Ge3Si13", "space_group": "P1", "property": "point defect", "of": {"defect": "N on Ge's site", "site": ["Ge", "1a", 0, 0, 0]}, "method": {"name": "r²SCAN supercell at one k-point, searched from several starting structures in PBEsol, corrected for its size, and set against HSE06's band edges", "program": "VASP 6.6.1, with our DFT code for the band edges and the permittivity, and pydefect 0.10.1 for the correction"}, "notes": ["N₂ is taken as no richer than at 1000 K and 1 bar, and all else is at 0 K."], "caution": "Some of these results are doubtful; see the notes after them.", "structure": {"cell": {"a": 6.714, "b": 10.254, "c": 10.255, "alpha": 81.78, "beta": 70.9, "gamma": 83.74}, "sites": [["Ge", "1a", 0, 0, 0], ["Ge", "1a", 0.0008, 0.3736, 0.8759], ["Ge", "1a", 0.3724, 0.6059, 0.046], ["Ge", "1a", 0.5001, 0.8155, 0.062], ["Ge", "1a", 0.8728, 0.6735, 0.3581], ["Ge", "1a", 0.8739, 0.5506, 0.7305], ["Si", "1a", 0.0004, 0.2499, 0.2506], ["Si", "1a", -0.0003, 0.8787, 0.3754], ["Si", "1a", 0.0002, 0.755, 0.7478], ["Si", "1a", 0.0025, 0.498, 0.4966], ["Si", "1a", 0.3723, 0.8614, 0.2995], ["Si", "1a", 0.3725, 0.7369, 0.6708], ["Si", "1a", 0.3736, 0.1109, 0.5464], ["Si", "1a", 0.3746, 0.2329, 0.1717], ["Si", "1a", 0.3747, 0.4839, 0.4215], ["Si", "1a", 0.378, 0.9884, 0.9176], ["Si", "1a", 0.3794, 0.3597, 0.7941], ["Si", "1a", 0.4931, 0.6882, 0.4384], ["Si", "1a", 0.4962, 0.5636, 0.8082], ["Si", "1a", 0.499, 0.0631, 0.3134], ["Si", "1a", 0.5004, 0.1896, 0.9363], ["Si", "1a", 0.5008, 0.3127, 0.5613], ["Si", "1a", 0.5001, 0.4338, 0.1894], ["Si", "1a", 0.5002, 0.9393, 0.6854], ["Si", "1a", 0.8718, 0.1713, 0.857], ["Si", "1a", 0.8725, 0.0487, 0.2369], ["Si", "1a", 0.8722, 0.4203, 0.1126], ["Si", "1a", 0.8748, 0.2968, 0.4835], ["Si", "1a", 0.8739, 0.9249, 0.6084], ["Si", "1a", 0.8776, 0.7947, 0.982], ["Si", "1a", 0.9948, 0.6234, 0.1228], ["Si", "1a", 0.9994, 0.1264, 0.6239]], "relaxed_in": "r²SCAN", "starting_structure": "a calculated one from the Open Quantum Materials Database"}, "values": {"host_band_gap_eV": 1.1, "stable_charges": [1, 0, -1], "transition_levels": [{"charges": "+1/0", "above_valence_band_eV": 0.08, "below_conduction_band_eV": 1.03}, {"charges": "0/-1", "above_valence_band_eV": 0.84, "below_conduction_band_eV": 0.26}], "formation_energy_with_fermi_level_at_valence_band_top_eV": {"+1": 3.37, "0": 3.45, "-1": 4.29}, "formation_energy_with_fermi_level_in_mid_gap_eV": 3.45, "growth_for_these_energies": {"favours_the_defect": "most", "chemical_potentials_from_elements_at_0_K_eV": {"N": -2.25, "Ge": 0.0}, "in_equilibrium_with": ["elemental Ge", "elemental Si", "solid Si₃N₄ from the Materials Project"]}, "unpaired_electrons": {"+1": 0, "0": 1, "-1": 0}, "capture_of_a_carrier": {"charge_before": -1, "captures": "hole", "zero_phonon_line_eV": 0.84, "relaxation_energy_eV": 0.22, "mean_phonon_energy_meV": 32, "huang_rhys_factor": 6.6, "classical_barrier_to_nonradiative_capture_eV": 0.45, "emission_peak_if_radiative_eV": 0.63, "emission_width_at_300_K_eV": 0.26}}, "ground_state": {"method": "r²SCAN", "program": "our DFT code", "energy_above_hull_meV_per_atom": 5, "magnetic_order": "none"}, "notes_on_the_results": {"notes": ["Charges from +1 to −1 were calculated, in a supercell of 64 atoms whose images lie 10.3 Å apart. There, at one mean-value k-point, away from Γ, VASP relaxed 13 defect structures with PBEsol, and then, with r²SCAN, the best at each charge that the defect held. A relaxation stops, often at its first step in the second functional, once it is predicted to gain under 4 meV more in the first or 8 meV in the second, and that gain is counted. One that runs out of steps may have up to 50 meV left. The size correction (after Kumagai and Oba) uses a static permittivity of 12.2. Of three sites it is on the one that is lowest at a charge of +1, by 0.01 and 0.10 eV in PBEsol. Its other charges were started only there, and on another site its levels may differ. Of the six sites that Ge has, only three were calculated.", "Aligned by the mean electrostatic potential, HSE06's valence-band top lies 0.24 eV below r²SCAN's, and its conduction-band bottom 0.10 eV above r²SCAN's, whose gap is 0.76 eV with the supercell's settings. Unless it is said below, a deep level stays put while those edges move, so its depth changes by that edge's shift.", "At a charge of +1, it has 4 Si at 2.00 to 2.06 Å, where Ge had 4 Si at 2.40 Å. At a charge of 0, with one unpaired electron and 58% of the atoms' spin on one Si, it has 3 Si at 1.84 Å, where Ge had 4 Si at 2.40 Å (of which 1 Si is now 3.17 Å away), and lies 0.6 Å off the site. At a charge of −1, it has 3 Si at 1.83 Å, where Ge had 4 Si at 2.40 Å (of which 1 Si is now 3.07 Å away), and lies 0.8 Å off the site.", "These energies put the crystal 5 meV per atom above its competing phases of other formulas, which is within the functional's error, so it is taken as level with them, which narrows the chemical potentials' range or fixes them.", "At a charge of −1 the defect can capture a hole from the valence-band top, which frees 0.84 eV. The atoms then move, by 1.8 amu^½ Å in mass-weighted distance, and give 0.22 eV to phonons, so the emission peaks at 0.63 eV. By the forces that set off that motion, the phonons' mean energy is 32 meV, and so the Huang–Rhys factor is 6.6. That makes the band 0.20 eV wide at half its height in the cold, and 0.26 eV at 300 K. The two states' parabolas cross 0.45 eV up, which is the classical barrier to capture without light. Any error in HSE06's gap passes into these energies. Stiff modes rule the phonons' mean energy, so the Huang–Rhys factor is a lower bound. In our tests in GaN, this method's emission peaks were 0.15 to 0.9 eV too low.", "The level (+1/0) lies inside r²SCAN's own valence band, and would leave the gap if it moved with that edge to HSE06's. The level (+1/0) lies so near the valence-band top that the charge +1 may not be stable. Only the nearest neighbours are listed, so longer bonds may be left out.", "The remaining notes are on the crystal's structure and ground state.", "At its size, the gap in r²SCAN is typically 20 to 40% too narrow, by our tests, and can be under half the real one."], "on_the_method": {"known_error": "Twenty donors' levels were 0.15 eV from measured ones on average, but the seven deeper than 0.1 eV were 0.4 off and the worst 1.4; formation energies were 0.5 eV off for Schottky and Frenkel pairs, nearly all in halides, and a like calculation of neutral oxygen vacancies was 0.8 eV off."}}, "run_times": {"this_property": ["Our DFT code, r²SCAN single point (32 atoms, 18 k-points): 2.0 min on 4 vCPUs (AMD EPYC 7R43).", "Our DFT code, HSE06 single point with band energies (32 atoms, 18 k-points, bands at 7 k-points): 9.7 min on 32 vCPUs (AMD EPYC).", "Our DFT code, r²SCAN single point with band energies (32 atoms, 40 k-points, bands at 4 k-points): 44 s on 4 vCPUs (AMD EPYC 9R45).", "Our DFT code, r²SCAN DFPT Γ-point phonons, permittivity and Born charges with their ground state (32 atoms, 40 k-points, 105-point k-mesh for the density and further k-points of its own for the field's response): 8.2 min on 16 vCPUs (AMD EPYC).", "pydefect, finite-size charge corrections, 13 runs: 2 to 3 s each on 4 vCPUs, summing to 30 s.", "Its runs, timed or not, include those on the perfect crystal, and any on an element, but not those behind its hull of competing phases."]}}